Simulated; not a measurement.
{"formula": "ScCrF6", "space_group": "Fm-3m", "property": "magnetic ordering temperature, exchange couplings and magnons", "method": {"name": "r²SCAN+U (U = 1 eV on Cr) fit to collinear orders' energies, with a classical Monte Carlo", "program": "The DFT code and UppASD 6.0.2", "known_error": "On oxides and fluorides with a U it was mostly too low, and came within a quarter of the measured ordering temperature for 7 of 9 in our first test but only 1 of 11 in a second, where it gave 0.1 to 2 times the measured one, and it was far too high for a ferromagnetic iodide."}, "notes": ["These values belong to the calculated collinear order, which may well not be the real one, and another order would have others.", "The couplings are from the energies of collinear orders, with the relaxed crystal held. 10 runs were made, in cells of up to 32 atoms. The k-meshes have 16 to 36 points.", "The model leaves out anisotropy, which can hold a collinear order against a small gain.", "The Curie–Weiss temperature is much rougher than an ordering temperature, and can have the wrong sign where couplings compete.", "A coupling's neighbours are the number of such pairs that an atom of its first site has, on average.", "With the same couplings, quantum spins S would have mean-field and Curie–Weiss temperatures (S + 1)/S times as large as these classical ones.", "With a U the couplings and magnons may still be too strong. Classical spins order too low, which can hide that in the temperature.", "The remaining notes are on the crystal's structure and ground state.", "In our tests on five chlorides and bromides, the gap in r²SCAN with a U was up to 1.5 eV too narrow. We have tested no fluoride, whose gap may be several eV too narrow.", "r²SCAN+U can choose the wrong magnetic order, or give one to a crystal that really has none."], "caution": "Some of these results are doubtful; see the notes after them.", "structure": {"cell": {"a": 7.832}, "sites": [["Sc", "4a", 0, 0, 0], ["Cr", "4b", 0.5, 0.5, 0.5], ["F", "24e", 0.2567, 0, 0]], "relaxed_in": "r²SCAN+U (U = 1 eV on Cr)", "starting_structure": "a calculated one, made by putting other elements into a structure from the Materials Project or the Crystallography Open Database and relaxing it with the learned potential PET-OMat"}, "values": {"neel_temperature_K": null, "mean_field_temperature_K": null, "curie_weiss_temperature_K": -9.6, "model_keeps_the_order": false, "magnon_bandwidth_meV": null, "mean_spins_with_what_they_induce_μB": {"Cr": 3.0}, "chief_couplings": [{"pair": "Cr–Cr", "distance_Å": 5.54, "neighbours": 12, "spins": "67% opposed", "J_meV": -0.19}, {"pair": "Cr–Cr", "distance_Å": 7.83, "neighbours": 6, "spins": "parallel", "J_meV": -0.03}]}, "ground_state": {"method": "r²SCAN+U", "program": "dft", "energy_above_hull_meV_per_atom": 7, "magnetic_order": "antiferromagnetic"}, "notes_on_the_results": {"notes": ["They are fitted to E = −Σ J e·e over pairs of unit vectors, so a positive J favours parallel spins. There are 2 couplings, out to 7.8 Å, which take in those of longer bonds. The fit misses the energies by 0.00 meV per spin, where those energies span 1.6 meV per spin. One of the orders lies 0.07 meV per spin below the calculated order.", "All of one atom's couplings add up to: Cr +0.56 meV. In such a sum each counts as positive where it favours this order. In the model, parallel spins lie 1.5 meV per spin above this order, with the structure held.", "Cooled in UppASD, the model ends in another collinear order, 0.07 meV per spin below this order. That gain is 19.6% of the cooled state's energy. In that state the Cr–Cr pairs at 5.54 Å that are opposed in this order have a mean cosine of −0.50, and the Cr–Cr pairs at 5.54 Å that are parallel in this order have a mean cosine of 0.00.", "In a classical Monte Carlo (UppASD) the cooled state orders at 0.99 K, against 2.7 K in mean field. Since that state isn't the collinear order that was calculated, neither of its temperatures is given as a value.", "The remaining notes are on the crystal's structure and ground state.", "The crystal lies 7 meV per atom above another structure of this formula, one from our own calculations in space group R-3."]}, "run_times": {"this_property": ["r²SCAN+U single point, 8 runs (spin-polarised): from 10 s (16 atoms, 36 k-points) to 36 s (32 atoms, 16 k-points) on 4 vCPUs (AMD EPYC), summing to 2.3 min.", "r²SCAN+U single point, 2 runs (32 atoms, 16 k-points, spin-polarised): 8 to 10 s each on 16 vCPUs (AMD EPYC).", "UppASD, classical Heisenberg Monte Carlo temperature scan with the model's ground state (2 spins and 18 couplings per cell, supercells of some thousands of spins): 45 s on 16 vCPUs (AMD EPYC).", "Together these used 26 vCPU-minutes."]}}